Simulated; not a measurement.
{"formula": "AgHg2GaTe4", "space_group": "I-42m", "property": "spin–orbit splittings at the band edges", "method": {"name": "r²SCAN with spin–orbit coupling", "program": "dft", "known_error": "In our tests on 11 semiconductors with no atom heavier than tellurium, r²SCAN's split-off energies were typically 5% under the measured ones (in Carrier and Wei, arXiv:cond-mat/0403409), while its gaps are usually too narrow, and its spin splittings have had only one test against measurement (Sakano et al., arXiv:1205.3005)."}, "notes": ["The bands, and so the gap, were made self-consistent with spin–orbit coupling, with no atom moved.", "The remaining notes are on the crystal's structure and ground state.", "r²SCAN+rVV10 puts Cu's and Ag's filled d levels too high, so such a compound's gap is typically 0.6 to 1.1 eV too narrow, and can close.", "With spin–orbit coupling a gap in r²SCAN+rVV10 is usually too narrow, so it needn't be nearer the real one than the gap without."], "values": {"r²SCAN_gap_without_the_coupling_eV": 0.19, "r²SCAN_gap_with_the_coupling_eV": 0.0}, "structure": {"cell": {"a": 6.421, "c": 12.569}, "sites": [["Ag", "2a", 0, 0, 0], ["Hg", "4d", 0, 0.5, 0.25], ["Ga", "2b", 0, 0, 0.5], ["Te", "8i", 0.2406, 0.2406, 0.383]], "relaxed_in": "r²SCAN+rVV10", "starting_structure": "a calculated one, made by putting other elements into a structure from the Materials Project or the Crystallography Open Database and relaxing it with the learned potential PET-OMat"}, "ground_state": {"method": "r²SCAN+rVV10", "program": "dft", "energy_above_hull_meV_per_atom": 3, "magnetic_order": "none"}, "notes_on_the_results": {"notes": ["With the coupling any gap is under 0.05 eV in this functional, so there are no band edges to tell of.", "HSE06 with the coupling keeps a gap, of 0.33 eV."]}, "run_times": {"this_property": ["r²SCAN single point, 2 runs (8 atoms): 8 s (32 k-points) and 19 s (147 k-points) on 4 vCPUs (Intel Xeon).", "r²SCAN single point with band energies (8 atoms, 5×5×5 k-mesh, bands at 61 k-points): 8 s on 16 vCPUs (AMD EPYC).", "r²SCAN single point with band energies, 2 runs (8 atoms, 5×5×5 k-mesh, bands at 3 k-points): 10 to 21 s each on 4 vCPUs.", "r²SCAN+SOC single point with band energies (8 atoms, 75 k-points, with a search for the band edges over many further k-points): 69 s on 16 vCPUs (AMD EPYC).", "Together these used 24 vCPU-minutes."]}}